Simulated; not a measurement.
{"formula": "Hg3BeTe4", "space_group": "I-42m", "property": "dielectric response", "method": {"name": "r²SCAN perturbation theory for the field, and r²SCAN+rVV10 finite displacements for the vibrations, at 0 K", "program": "dft", "known_error": "In our tests against measurements, in r²SCAN, electronic permittivities of main-group and closed-shell compounds were typically 4% too high (65 crystals), and static ones under 20 were 4% off (85, mostly measured at room temperature)."}, "notes": ["In our tests on crystals that have gaps under 1.5 eV and no Pb or Bi, the electronic permittivity was up to 40% off.", "The indices and the reflectance, at normal incidence, hold well below the gap and above the vibrations, and the polarisability is by Clausius and Mossotti's relation. A single permittivity is a mean over directions, and the single index and the reflectance follow from the mean electronic permittivity. The principal indices are listed lowest first, and the birefringence is their spread.", "Tensors have x along a and y in the plane of a and b, and a Born tensor is that of the atom at its site's listed position, with a row for each direction of the field. An element's sites are numbered in the structure's order.", "The listed frequencies are harmonic, at Γ and transverse, with each degenerate set given once. Stability away from Γ wasn't calculated.", "The static permittivity is for a cell that keeps its shape, so it leaves out any part from a piezoelectric strain.", "The remaining notes are on the crystal's structure and ground state.", "The ground state's two gaps alone don't show whether spin–orbit coupling has inverted the bands.", "With spin–orbit coupling a gap in r²SCAN+rVV10 is usually too narrow, unless the bands are inverted, so it needn't be nearer the real one than the gap without."], "caution": "Some of these results are doubtful; see the notes after them.", "structure": {"cell": {"a": 6.3, "c": 12.514}, "sites": [["Hg", "2a", 0, 0, 0], ["Hg", "4d", 0, 0.5, 0.25], ["Be", "2b", 0, 0, 0.5], ["Te", "8i", 0.2239, 0.2239, 0.3861]], "relaxed_in": "r²SCAN+rVV10", "starting_structure": "a calculated one from the Alexandria database"}, "values": {"static_permittivity": 19.2, "electronic_permittivity": 11.6, "ionic_permittivity": 7.59, "refractive_index": 3.41, "principal_refractive_indices": [3.353, 3.441, 3.441], "birefringence": 0.088, "reflectance_below_the_gap": 0.299, "electronic_polarisability_Å3_per_formula_unit": 46.2, "static_permittivity_tensor": [[19.7, 0, 0], [0, 19.7, 0], [0, 0, 18.2]], "electronic_permittivity_tensor": [[11.8, 0, 0], [0, 11.8, 0], [0, 0, 11.2]], "born_charges_e": [{"site": "Hg1", "mean": 2.85, "tensor": [[3.04, 0, 0], [0, 3.04, 0], [0, 0, 2.47]]}, {"site": "Hg2", "mean": 2.88, "tensor": [[2.82, -0.25, 0], [0.25, 2.82, 0], [0, 0, 3.0]]}, {"site": "Be", "mean": 1.44, "tensor": [[1.49, 0, 0], [0, 1.49, 0], [0, 0, 1.32]]}, {"site": "Te", "mean": -2.51, "tensor": [[-2.54, -0.1, 0.27], [-0.1, -2.54, 0.27], [0.12, 0.12, -2.45]]}], "infrared_active_frequencies_cm-1": [19, 40, 44, 100, 108, 129, 133, 135, 408, 423], "permittivity_that_each_adds": [0.38, 0.95, 1.73, 2.55, 1.23, 0.06, 0.05, 0.3, 0.25, 0.09], "other_optical_frequencies_cm-1": [29, 125, 126, 139, 156], "highest_polar_longitudinal_frequency_cm-1": 428}, "ground_state": {"method": "r²SCAN+rVV10", "program": "dft", "energy_above_hull_meV_per_atom": 14, "magnetic_order": "none"}, "notes_on_the_results": {"notes": ["The least direct gap is only 0.45 eV in r²SCAN, whose gaps are usually too narrow, so the electronic permittivity and the figures that follow from it may be too large. In our tests r²SCAN's ε∞ was 7% above measurement in GaAs, but 29% in Cu₂O, whose band edge has d states.", "Of the 7.59 that the ions add to the mean permittivity, 2.55 comes from the vibration at 100 cm⁻¹ (kinetic energy 57% Hg and 42% Te), 1.73 from that at 44 cm⁻¹ (71% Hg and 27% Te) and 1.23 from that at 108 cm⁻¹ (58% Hg and 41% Te). The lowest vibration that adds 0.1 or more is at 19 cm⁻¹ (75% Hg and 24% Te), and adds 0.38. The polar vibrations' mean frequency, weighted by what each adds and taken over inverse squares, is 51 cm⁻¹.", "The lowest optical vibration's kinetic energy is 75% Hg and 24% Te, and the highest one's 96% Be.", "The lowest frequency is too near zero to tell whether the crystal would distort, since for such a vibration a real one under 20 cm⁻¹ can't be told from an imaginary one.", "Spin–orbit coupling more than halves the gap in r²SCAN+rVV10, so these values, which leave it out, may be far off.", "The remaining notes are on the crystal's structure and ground state.", "In r²SCAN+rVV10, a gap as narrow as this crystal's is often half the real one, or less."]}, "run_times": {"this_property": ["r²SCAN+rVV10 finite-difference Γ-point phonons with their ground state (8 atoms, 147 k-points): 62 s on 16 vCPUs (AMD EPYC).", "r²SCAN DFPT permittivity and Born charges with their ground state (8 atoms, 147 k-points, further k-points of its own for the field's response): 54 s on 16 vCPUs (AMD EPYC).", "Together these used 31 vCPU-minutes."]}}